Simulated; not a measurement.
{"formula": "Ba2NpVO6", "space_group": "Fm-3m", "property": "relaxed structure and formation energy", "method": {"name": "r²SCAN", "program": "dft", "known_error": "On compounds of Pa to Cm in our tests, with or without rVV10, it missed over 50 measured formation enthalpies by 0.07 to 0.08 eV per atom and 147 volumes by 2.2% on average."}, "notes": ["A learned potential took the relaxation's first steps, and DFT finished it. No distortion of lower symmetry was looked for, except any that an order of spins or orbitals brings, so the crystal may be unstable against one.", "The hull is built from a list of measured and predicted phases of these elements, in the same method. Most of those were relaxed by a learned potential and then loosely by DFT, which in a few left the potential's cell as it was.", "In our tests the cohesive energies of 22 transition metals missed by 0.4 eV per atom on average, and a compound carries its elements' errors in proportion.", "In our tests the cohesive energies of Th to Cm missed by up to 1 eV per atom.", "The formation energy is relative to bcc Ba, α-Np, bcc V and O₂ molecules.", "Our list of phases has no other structure of this formula, so none was compared.", "A partly filled 5f shell has several states in r²SCAN, and a calculation can end in one that is up to 0.1 eV per atom above the lowest, with another gap and another ranking of the magnetic orders.", "The moments on neptunium are the spins alone, without the orbital moment, which opposes the spin and is usually as large or larger. The real moments on neptunium, and their order, may be quite different, or they may vanish.", "Neptunium has no stable isotope, so this crystal is radioactive.", "r²SCAN can choose the wrong magnetic order, or give one to a crystal that really has none."], "structure": {"cell": {"a": 8.34}, "sites": [["Ba", "8c", 0.25, 0.25, 0.25], ["Np", "4a", 0, 0, 0], ["V", "4b", 0.5, 0.5, 0.5], ["O", "24e", 0.2614, 0, 0]], "relaxed_in": "r²SCAN", "before_relaxation": {"source": "a calculated one from the Alexandria database", "space_group": "Fm-3m", "cell": {"a": 8.428}, "sites": [["Ba", "8c", 0.25, 0.25, 0.25], ["Np", "4a", 0, 0, 0], ["V", "4b", 0.5, 0.5, 0.5], ["O", "24e", 0.2536, 0, 0]]}}, "values": {"formation_energy_eV_per_atom": -3.185, "energy_above_hull_meV_per_atom": 49, "cohesive_energy_eV_per_atom": 6.2, "band_gap_eV": 0.42, "gap_is_direct": false, "least_direct_gap_eV": 0.57, "density_g_per_cm3": 7.54, "volume_Å3_per_atom": 14.5, "magnetic_order": "ferrimagnetic", "kind_of_order_is_decided_in_this_method": true, "net_moment_μB_per_formula_unit": 0.0, "dimensions_of_bonding": 3, "is_polar": false, "nearest_neighbours_Å": {"V–O": 1.99, "Np–O": 2.18, "Ba–O": 2.95}, "neighbours": {"Ba": "12 O at 2.95 Å [BaO₁₂ cuboctahedron]", "Np": "6 O at 2.18 Å [NpO₆ octahedron]", "V": "6 O at 1.99 Å [VO₆ octahedron]", "O": "1 V at 1.99 Å, 1 Np at 2.18 Å and 4 Ba at 2.95 Å"}, "shortest_distances_of_other_pairs_Å": {"Ba–Np": 3.61, "Ba–V": 3.61}, "lowest_mixture_of_other_formulas": [{"formula": "Ba8V7O22", "space_group": "R-3m", "share_of_atoms": 0.529, "formation_energy_eV_per_atom": -3.034, "structure_is_from": "the Materials Project"}, {"formula": "BaNpO3", "space_group": "Pnma", "share_of_atoms": 0.429, "formation_energy_eV_per_atom": -3.433, "structure_is_by_analogy": true}, {"formula": "NpO2", "space_group": "Fm-3m", "share_of_atoms": 0.043, "formation_energy_eV_per_atom": -3.689, "structure_is_from": "the Materials Project"}], "energy_above_that_mixture_meV_per_atom": 49}, "notes_on_the_results": {"notes": ["Through its 12 O, Ba shares faces with 6 Ba, 4 Np and 4 V, and corners with 12 Ba. Through its 6 O, Np shares faces with 8 Ba, and corners with 6 V. Through its 6 O, V shares faces with 8 Ba, and corners with 6 Np.", "The starting structure's symmetry leaves electrons in a partly filled degenerate level, so strains that split it were tried too, and led to this state.", "A distortion to a lower symmetry strains the crystal by up to 0.9% and shifts atoms by up to 0.09 Å, which is averaged out in the structure that is given. Before that averaging, half of Np has 6 O (2 at 2.07 and 4 at 2.18 Å) and half has 6 O (4 at 2.19 and 2 at 2.25 Å); half of V has 6 O (4 at 1.99 and 2 at 2.06 Å) and half has 6 O (2 at 1.88 and 4 at 2.00 Å).", "The band gap runs from the top of the valence bands in the spin of the positive moments to the bottom of the conduction bands in the other. Its gap is called direct or indirect in the zone of the magnetic cell, which is twice as large as the crystal's primitive cell and folds its bands. r²SCAN puts the filled 5f levels of neptunium too high and the empty ones too low, so the real gap may be much wider than r²SCAN's, as it was by 1.5 to 2 eV in our tests of three dioxides.", "Its bands and formation energy have no values with spin–orbit coupling, since the further runs for that didn't find the crystal's magnetic state again. In r²SCAN their gaps are 0.33 eV with it and 0.19 eV without it, on their own k-mesh."]}, "run_times": {"relaxation_and_ground_state": ["The learned potential PET-OMat, first guess at the structure, which DFT may not use (10 atoms): 14 s on 4 vCPUs (AMD EPYC).", "r²SCAN single point, 21 runs: from 10 s (10 atoms, 6×6×6 k-mesh, light settings) to 67 s (10 atoms, 6×6×6 k-mesh, spin-polarised, light settings) on 4 vCPUs (Intel Xeon), summing to 13 min.", "r²SCAN single point, 17 runs (spin-polarised, light settings): from 11 s (10 atoms, 5×5×5 k-mesh) to 3.0 min (20 atoms, 108 k-points) on 16 vCPUs, summing to 14 min.", "r²SCAN relaxation, 7 runs (spin-polarised): from 22 s (10 atoms, 7×7×7 k-mesh, 6 steps) to 16 min (20 atoms, 294 k-points, 9 steps) on 16 vCPUs, summing to 33 min.", "r²SCAN single point with band energies, 6 runs (20 atoms, spin-polarised): from 66 s (294 k-points, bands at 59 k-points) to 14 min (294 k-points, bands at 153 k-points) on 16 vCPUs, summing to 26 min.", "r²SCAN single point with band energies (20 atoms, 294 k-points, bands at 153 k-points, spin-polarised): 5.8 min on 32 vCPUs (Intel Xeon).", "r²SCAN+SOC single point with band energies, 2 runs (20 atoms, 36 k-points): 9.3 min (bands at 14 k-points) and 23 min (with a search for the band edges over many further k-points) on 16 vCPUs (Intel Xeon).", "Together these used 32 vCPU-hours."]}}